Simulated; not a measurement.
{"formula": "NbMnCoPt", "space_group": "Pmmm", "property": "plasma frequency and Fermi velocity", "method": {"name": "r²SCAN", "program": "The DFT code and BoltzTraP2 26.3.1", "known_error": "In our tests on 28 metals, its plasma frequencies missed the measured ones by 13% in the median and were mostly too high, most of all in the magnets Fe and FeSn, at 1.7 and 2.6 times the measured."}, "notes": ["BoltzTraP2 interpolated the bands from 588 irreducible k-points. The sums over the Fermi surface are at 300 K, without spin–orbit coupling. The plasma frequency is Drude's, unscreened. All electrons are taken to have one mean free path λ, which isn't calculated. Correlations that make electrons heavier are left out.", "These are the figures of the magnetic order that is given, and can change much with that order.", "The remaining notes are on the crystal's structure and ground state.", "r²SCAN puts the magnetic metals Cr, Fe and Co too low in energy beside many of their compounds, so one that has been made can seem unstable, most of all where that element is among its competing phases.", "r²SCAN can give a metal moments that are too large, or that the real one lacks, and can choose the wrong order."], "structure": {"cell": {"a": 3.73, "b": 3.791, "c": 3.963}, "sites": [["Nb", "1a", 0, 0, 0], ["Mn", "1d", 0.5, 0, 0.5], ["Co", "1f", 0.5, 0.5, 0], ["Pt", "1g", 0, 0.5, 0.5]], "relaxed_in": "r²SCAN", "starting_structure": "a calculated one from the Alexandria database"}, "values": {"plasma_frequency_eV": 4.39, "rms_fermi_velocity_1e5_m_per_s": 4.16, "resistivity_times_mean_free_path_1e-16_ohm_m2": 12.3, "lowest_plasma_frequency_eV": 3.77, "highest_plasma_frequency_eV": 4.71, "resistivity_times_mean_free_path_along_best_axis_1e-16_ohm_m2": 10.4, "resistivity_times_mean_free_path_along_worst_axis_1e-16_ohm_m2": 16.4, "spin_polarisation_of_current_percent": -62}, "ground_state": {"method": "r²SCAN", "program": "dft", "energy_above_hull_meV_per_atom": 155, "magnetic_order": "ferrimagnetic"}, "notes_on_the_results": {"notes": ["The plasma frequency is 4.71 eV along b, 4.63 along a and 3.77 along c, with a root mean square of 4.39.", "The resistivity times λ is 10.4 × 10⁻¹⁶ Ω m² along a, 11.6 along b and 16.4 along c, with a harmonic mean of 12.3.", "The mean plasma frequency is 1.92 eV for the majority spin and 3.95 eV for the minority spin, which add in squares. In these sums the two spins have 0.03 and 0.57 states per eV and atom, with root-mean-square velocities of 8.79 and 3.82 × 10⁵ m/s. With one relaxation time, the current's spin polarisation is 62%, in favour of the minority spin."]}, "run_times": {"this_property": ["r²SCAN single point with band energies, 3 runs (4 atoms, 3,718 k-points, spin-polarised): from 18 s (bands at 225 k-points) to 18 s (bands at 320 k-points) on 16 vCPUs (AMD EPYC), summing to 54 s.", "BoltzTraP2, band interpolation and Boltzmann transport, 2 runs (4 atoms, 9 bands): 18 s (225 irreducible k-points) and 18 s (588 irreducible k-points) on 4 vCPUs (AMD EPYC).", "Together these used 17 vCPU-minutes."]}}